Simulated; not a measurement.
{"formula": "ScTe", "space_group": "P6_3/mmc", "property": "phonon-limited electrical resistivity", "method": {"name": "Harmonic phonons and their coupling to the electrons by linear response in r²SCAN, without spin–orbit coupling, and then the Boltzmann equation, whose result our own script scales to the converged plasma energy", "program": "dft", "known_error": "In our tests it gave 0.35 to 1.6 times the measured resistivities of 37 compounds, and typically 0.85 times."}, "notes": ["The mesh of phonons stands for a supercell 12 Å wide. The electrons' smearing of 0.4 eV, with which the phonons were calculated, can hide a weak charge-density wave.", "The resistivity that is given without an axis is the inverse of the conductivity's mean over directions, the mean free path is a mean too, and the plasma energy a root mean square.", "Spin fluctuations are left out, and if they are strong here they would add to the resistivity.", "In our tests on 20 superconductors, λ in r²SCAN was typically 1.5 times the value inferred from experiment."], "values": {"resistivity_300K_microohm_cm": 44, "resistivity_by_axis_300K_microohm_cm": {"a": 61, "c": 28}, "resistivity_rise_300K_percent_per_K": 0.36, "resistivity_77K_microohm_cm": 7.2, "resistivity_of_8nm_wire_along_best_of_three_axes_300K_microohm_cm": 38, "current_weighted_mean_free_path_300K_nm": 4.8, "drude_lifetime_300K_fs": 11, "electronic_thermal_conductivity_by_wiedemann_franz_300K_W_per_m_K": 17, "plasma_energy_eV": 3.1, "plasma_energy_by_axis_eV": {"a": 2.6, "c": 3.9}, "root_mean_square_fermi_speed_1e6_m_per_s": 0.38, "states_of_both_spins_at_fermi_level_per_eV_per_atom": 0.67, "electron_phonon_coupling_lambda": 0.34, "transport_electron_phonon_coupling": 0.38, "phonon_energy_below_which_half_of_the_transport_coupling_lies_meV": 15, "phonon_energy_below_which_half_of_the_resistivity_at_77K_lies_meV": 12}, "structure": {"cell": {"a": 4.116, "c": 6.902}, "sites": [["Sc", "2a", 0, 0, 0], ["Te", "2c", "1/3", "2/3", 0.25]], "relaxed_in": "r²SCAN+rVV10", "starting_structure": "a calculated one from the Materials Project"}, "ground_state": {"method": "r²SCAN+rVV10", "program": "dft", "energy_above_hull_meV_per_atom": 0, "magnetic_order": "none"}, "notes_on_the_results": {"notes": ["The values aren't for the structure given, but for the one to which it relaxes again in r²SCAN without dispersion forces, where its volume is 1.4% larger.", "In μΩ cm, the resistivity is 1207 times the transport coupling, λ_tr, over the square of the plasma energy in eV, times 0.96 for how fully 300 K excites the phonons, and times 0.97 for the rest: the current favours the states that scatter least, and the bands change within kT of the Fermi level. The rise with temperature and the value at 77 K are by Ziman's formula, which at 77 K lay 10 to 80% above the full Boltzmann equation in our tests.", "The wire is a square one along c, the best of three directions at right angles, whose walls scatter every electron diffusely. Wires in other directions may differ: in our two tests on cubic metals, they gave up to 7% more in NiAl, and about twice as much in ReO₃.", "The mean free path isn't scaled to the converged plasma energy, and its convergence with the mesh for the Fermi surface wasn't checked. With an eighth of the points on the mesh for the Fermi surface, the resistivity comes out 3% higher, and changes by up to 5% along single directions, and the wire's differs by 5%. That is usually mostly the coarser mesh's own error, and no error bar. The full mesh's density of states is within 3% of the converged one. The phonons' own mesh wasn't refined. The phonons were calculated directly at only some of the wavevectors that would double the primitive cell, so an instability there could be missed. They are only interpolated at q = (0.5, 0, 0) and q = (0.5, 0, 0.5) in the reciprocal axes of the cell that is given.", "The remaining notes are on the crystal's structure and ground state.", "Another structure of this formula, a measured one (COD 2018282) in space group P6_3/mmc too but with its atoms arranged differently, lies 17 meV per atom above the crystal."]}, "run_times": {"this_property": ["r²SCAN single point (4 atoms, 144 k-points): 4 s on 4 vCPUs (AMD EPYC).", "r²SCAN relaxation (4 atoms, 486 k-points, 5 steps): 10 s on 4 vCPUs (AMD EPYC).", "r²SCAN relaxation (4 atoms, 2,560 k-points, 5 steps): 7 s on 16 vCPUs (AMD EPYC).", "r²SCAN DFPT electron–phonon coupling with its ground state, Boltzmann resistivity and Eliashberg equations (4 atoms, 486 k-points, 18-point q-mesh, 9,216-point fine k- and q-mesh): 16 min on 16 vCPUs (AMD EPYC).", "Together these used 4.4 vCPU-hours."]}}